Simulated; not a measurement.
{"formula": "BiScO3", "space_group": "C2/c", "property": "lattice thermal conductivity", "of": {"temperature_K": 600}, "method": {"name": "the phonons' Boltzmann equation with three-phonon, four-phonon and isotope scattering, and wave-like tunnelling between branches, on forces from r²SCAN", "program": "The DFT code, phono3py 4.13 and FourPhonon 1.3, with our own scripts for the force constants", "known_error": "In our test of r²SCAN near 300 K on 7 crystals with such strongly damped phonons, it was typically a factor of 1.4 from the measured value, and mostly too low."}, "notes": ["The crystal is taken as perfectly ordered, and any mixing of its elements on one kind of site, as in a solid solution, would usually lower the conductivity, and greatly if their masses differ widely.", "The conductivity is a mean over directions, for the perfect lattice as it is at 0 K, whether or not that survives to this temperature.", "The force constants were fitted to the forces in 70 randomly displaced supercells, with Born charges found by perturbation theory with r²SCAN.", "The strongest bonds set the cubic forces' share, which says little of a loosely held atom.", "The carriers' medians are weighted by the heat that each mode carries, and that of the free path needn't be the product of the other two. These medians follow whichever modes still carry the heat, so more scattering can raise them.", "Branches are counted from the lowest at each wavevector.", "The phonons' mesh has 350 wavevectors, and a listed mode's share of the heat is that of all its equivalent wavevectors together. The modes nearest Γ also stand for the longer waves that the mesh misses, so their shares, and those of the lowest frequencies, depend on the mesh. The four-phonon rates are sampled at random, so the lifetime and share of a mode that is scattered mostly that way can be far off.", "Tunnelling between branches is in the conductivity, and is left out of the shares of the heat and of the medians.", "The grains' walls are taken to scatter every phonon. The values by axis within one grain have the bulk crystal's tunnelling.", "An element's sites are numbered in the order in which the structure lists them.", "Wavevectors q are in the reciprocal axes of the conventional cell.", "The vibrations are calculated without spin–orbit coupling, which can shift them with such heavy atoms.", "The remaining notes are on the crystal's structure and ground state.", "With spin–orbit coupling a gap in r²SCAN is usually too narrow, so it needn't be nearer the real one than the gap without."], "caution": "Some of these results are doubtful; see the notes after them.", "structure": {"cell": {"a": 9.889, "b": 5.834, "c": 10.063, "beta": 108.47}, "sites": [["Bi", "8f", 0.1354, 0.1826, 0.6337], ["Sc", "4c", 0.25, 0.25, 0], ["Sc", "4e", 0, 0.2479, 0.25], ["O", "8f", 0.0809, 0.182, 0.082], ["O", "8f", 0.1474, 0.0317, 0.8344], ["O", "8f", 0.1602, 0.4642, 0.3673]], "relaxed_in": "r²SCAN", "starting_structure": "a calculated one from the Materials Project"}, "values": {"conductivity_W_per_m_K": 1.5, "conductivity_by_axis_W_per_m_K": {"a": 1.6, "b": 1.4, "c": 1.5}, "principal_conductivities_W_per_m_K": [1.4, 1.4, 1.7], "isotopically_pure_conductivity_W_per_m_K": 1.5, "conductivity_in_100_nm_grains_W_per_m_K": 1.4, "conductivity_by_axis_within_one_100_nm_grain_W_per_m_K": {"a": 1.4, "b": 1.3, "c": 1.4}, "frequency_below_which_heat_is_carried_in_100_nm_grains_cm-1": {"50%": 62, "90%": 303}, "percent_of_heat_by_the_lowest_three_branches_in_100_nm_grains": 49, "lattice_thermal_diffusivity_mm2_per_s": 0.54, "isochoric_heat_capacity_MJ_per_m3_K": 2.84, "heat_carriers": {"median_free_path_nm": 4.3, "median_speed_km_per_s": 2.1, "median_lifetime_ps": 2.9, "percent_of_heat_capacity_that_carries_half_the_heat": 0.96}, "frequency_below_which_heat_is_carried_cm-1": {"50%": 50, "90%": 284}, "percent_of_heat_by_frequency_cm-1": {"0 to 50": 50, "50 to 100": 18, "100 to 150": 4, "150 to 200": 7, "200 to 250": 7, "250 to 300": 5, "300 to 350": 3, "350 to 400": 2, "over 400": 5}, "percent_of_heat_by_branch": {"1": 14, "2": 27, "3": 14, "4": 3, "5": 2, "6": 1, "7 to 60": 38}, "modes_that_carry_the_most_heat": [{"branch": 2, "at": "q = (0, 1/7, 1/5)", "equivalent_wavevectors": 4, "frequency_cm-1": 30, "speed_km_per_s": 2.6, "lifetime_ps": 20, "percent_of_heat": 4.3}, {"branch": 2, "at": "q = (1/5, 0, −1/5)", "equivalent_wavevectors": 2, "frequency_cm-1": 23, "speed_km_per_s": 2.6, "lifetime_ps": 35, "percent_of_heat": 4.2}, {"branch": 3, "at": "q = (1/5, 0, 0)", "equivalent_wavevectors": 2, "frequency_cm-1": 35, "speed_km_per_s": 4.4, "lifetime_ps": 11, "percent_of_heat": 3.5}, {"branch": 3, "at": "q = (0, 1/7, 0)", "equivalent_wavevectors": 2, "frequency_cm-1": 34, "speed_km_per_s": 3.5, "lifetime_ps": 11, "percent_of_heat": 3.0}, {"branch": 3, "at": "q = (0, 0, 1/5)", "equivalent_wavevectors": 2, "frequency_cm-1": 37, "speed_km_per_s": 4.7, "lifetime_ps": 7.0, "percent_of_heat": 2.6}, {"branch": 1, "at": "q = (1/5, 0, 0)", "equivalent_wavevectors": 2, "frequency_cm-1": 20, "speed_km_per_s": 2.6, "lifetime_ps": 19, "percent_of_heat": 2.1}, {"branch": 2, "at": "q = (1/5, 0, 0)", "equivalent_wavevectors": 2, "frequency_cm-1": 20, "speed_km_per_s": 2.8, "lifetime_ps": 15, "percent_of_heat": 2.0}, {"branch": 1, "at": "q = (1/5, 1/7, 0)", "equivalent_wavevectors": 4, "frequency_cm-1": 29, "speed_km_per_s": 2.5, "lifetime_ps": 9.2, "percent_of_heat": 1.9}], "heat_capacity_weighted_anharmonic_linewidth_percent_of_frequency": 6.9, "cubic_forces_at_classical_thermal_displacements_percent_of_harmonic": 21, "four_phonon_percent_of_heat_carrying_phonons_scattering": 24, "tunnelling_percent_of_conductivity": 43}, "ground_state": {"method": "r²SCAN", "program": "dft", "energy_above_hull_meV_per_atom": 25, "magnetic_order": "none"}, "notes_on_the_results": {"notes": ["The direction of the lowest principal value lies 25° from c.", "The conductivity would be 21% higher without four-phonon scattering, and unchanged in the relaxation-time approximation.", "Our own correction for the longest sound waves, which phono3py's mesh samples poorly, gives 8% of the conductivity.", "Tunnelling isn't calculated again for the mean values without four-phonon scattering, with one isotope of each element and in grains, but is held at 0.66 W/(m K).", "By the fitted force constants, the lowest optical mode at Γ is 48 cm⁻¹, with 75% of its kinetic energy on Bi and 22% on O (15% on O2); and the lowest mode of the waves that double the cell, at q = (0, 0, 1/2), is 38 cm⁻¹, moving the atoms mostly along a, with 84% of its kinetic energy on Bi and 10% on O. Under 40 cm⁻¹ the fit can be off by tens of cm⁻¹, and can hide a weak instability.", "At 600 K its phonons are strongly damped. Heat then also shifts their frequencies, which is left out, and can change the value by a third or more.", "A separate calculation of its harmonic spectrum, by frozen waves, found no imaginary mode at its own wavevectors.", "The remaining notes are on the crystal's structure and ground state.", "The crystal's relaxation began in space group Cc with 20 atoms in the primitive cell, and ended within 0.03 Å of the higher symmetry of space group C2/c.", "Without spin–orbit coupling, a wide gap in r²SCAN of an oxide of Bi is typically within about 10% of the measured edge of absorption."]}, "run_times": {"this_property": ["Drawing of randomly displaced supercells: 3 s on 4 vCPUs (AMD EPYC).", "r²SCAN single point, 74 runs: from 8 s (60 atoms, 6 k-points) to 28 s (100 atoms, 6 k-points) on 16 vCPUs (AMD EPYC), summing to 21 min.", "r²SCAN DFPT permittivity and Born charges with their ground state (20 atoms, 32 k-points, further k-points of its own for the field's response): 78 s on 16 vCPUs (Intel Xeon).", "phono3py and FourPhonon, phonon Boltzmann transport with three-phonon scattering and randomly sampled four-phonon processes, after a fit of force constants to given forces (20 atoms, 350 three-phonon q-points): 4.6 min on 16 vCPUs (Intel Xeon).", "Together these used 7.0 vCPU-hours."]}}